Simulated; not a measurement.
{"formula": "Ba(NH3)(BH4)2", "space_group": "Pnma", "property": "electric field gradients and quadrupole couplings", "method": {"name": "r²SCAN", "program": "dft", "known_error": "In our tests on 74 crystals, 83 quadrupole couplings of various elements lay typically 10% from the measured ones, and within 25% four times in five, though small ones can be far off."}, "notes": ["The gradients are for atoms at rest. Vzz is the tensor's principal value of largest size. A coupling is the size of eQVzz/h, for the isotope's tabulated quadrupole moment Q (Stone, IAEA, INDC(NDS)-0833, 2021). A site's number counts its element's sites in the structure's order.", "Our tests had no ²H, and no ¹⁴N in a molecule. Where water or a CH₃, NH₃ or NH₄ group turns, a measured coupling is an average, and can be far smaller.", "The remaining notes are on the crystal's structure and ground state.", "The gap in r²SCAN is typically 20 to 30% too narrow, by our tests."], "caution": "The crystal's structure or ground state is in some doubt; see the notes after the results.", "structure": {"cell": {"a": 12.733, "b": 5.007, "c": 9.178}, "sites": [["Ba", "4c", 0.1598, 0.25, 0.073], ["B", "4c", 0.228, 0.25, 0.3921], ["B", "4c", 0.4737, 0.25, 0.6603], ["N", "4c", 0.3813, 0.25, 0.0568], ["H", "4c", 0.1334, 0.25, 0.3718], ["H", "4c", 0.244, 0.25, 0.5233], ["H", "4c", 0.3921, 0.25, 0.7296], ["H", "4c", 0.4032, 0.25, 0.9504], ["H", "4c", 0.4503, 0.25, 0.5306], ["H", "8d", 0.0248, 0.0498, 0.8136], ["H", "8d", 0.0852, 0.5877, 0.6039], ["H", "8d", 0.2328, 0.5518, 0.835]], "relaxed_in": "r²SCAN", "starting_structure": "a measured one from the Crystallography Open Database"}, "values": {"sites": {"Ba": {"Vzz_1e21_V_per_m2": -6.87, "asymmetry": 0.12, "isotope": "137Ba", "quadrupole_coupling_size_MHz": 39.2, "highest_NQR_line_MHz": 19.7}, "B1": {"Vzz_1e21_V_per_m2": -0.179, "asymmetry": 0.26, "Vzz_axis": "towards a neighbouring H", "isotope": "11B", "quadrupole_coupling_size_MHz": 0.176, "highest_NQR_line_MHz": 0.089}, "B2": {"Vzz_1e21_V_per_m2": 0.26, "asymmetry": 0.17, "Vzz_axis": "towards a neighbouring H", "isotope": "11B", "quadrupole_coupling_size_MHz": 0.251, "highest_NQR_line_MHz": 0.126}, "N": {"Vzz_1e21_V_per_m2": -7.3, "asymmetry": 0.03, "isotope": "14N", "quadrupole_coupling_size_MHz": 3.61, "highest_NQR_line_MHz": 2.73}, "H1": {"Vzz_1e21_V_per_m2": 1.8, "asymmetry": 0.08, "isotope": "2H", "quadrupole_coupling_size_MHz": 0.124, "highest_NQR_line_MHz": 0.095}, "H2": {"Vzz_1e21_V_per_m2": 1.8, "asymmetry": 0.11, "isotope": "2H", "quadrupole_coupling_size_MHz": 0.125, "highest_NQR_line_MHz": 0.097}, "H3": {"Vzz_1e21_V_per_m2": 1.79, "asymmetry": 0.01, "isotope": "2H", "quadrupole_coupling_size_MHz": 0.123, "highest_NQR_line_MHz": 0.093}, "H4": {"Vzz_1e21_V_per_m2": 3.6, "asymmetry": 0.1, "isotope": "2H", "quadrupole_coupling_size_MHz": 0.249, "highest_NQR_line_MHz": 0.193}, "H5": {"Vzz_1e21_V_per_m2": 1.67, "asymmetry": 0.01, "isotope": "2H", "quadrupole_coupling_size_MHz": 0.116, "highest_NQR_line_MHz": 0.087}, "H6": {"Vzz_1e21_V_per_m2": 1.8, "asymmetry": 0.02, "isotope": "2H", "quadrupole_coupling_size_MHz": 0.125, "highest_NQR_line_MHz": 0.094}, "H7": {"Vzz_1e21_V_per_m2": 3.68, "asymmetry": 0.1, "isotope": "2H", "quadrupole_coupling_size_MHz": 0.254, "highest_NQR_line_MHz": 0.197}, "H8": {"Vzz_1e21_V_per_m2": 1.74, "asymmetry": 0.14, "isotope": "2H", "quadrupole_coupling_size_MHz": 0.121, "highest_NQR_line_MHz": 0.095}}}, "ground_state": {"method": "r²SCAN", "program": "dft", "energy_above_hull_meV_per_atom": 0, "magnetic_order": "none"}, "notes_on_the_results": {"notes": ["By Löwdin's projections, B1's p orbital along the axis of Vzz holds 0.94 electrons, and the two across it 0.92 each on average; B2's p orbital along the axis of Vzz holds 0.91 electrons, and the two across it 0.97 each on average. These counts move charge from anions to cations, so they compare only between sites with like neighbours, and to about 0.03 electron. In our tests an imbalance of under 0.2 electron followed the gradient poorly.", "The remaining notes are on the crystal's structure and ground state.", "Its volume ends 5% smaller than in the measured structure from which it began, which is beyond the usual error.", "The crystal's relaxation began in space group P2_12_12_1 with 60 atoms in the primitive cell, and ended within 0.03 Å of the higher symmetry of space group Pnma."]}, "run_times": {"this_property": ["r²SCAN single point with electric field gradients (60 atoms, 72 k-points): 13 s on 16 vCPUs (AMD EPYC).", "r²SCAN single point (60 atoms, 72 k-points): 22 s on 16 vCPUs (AMD EPYC).", "Together these used 9.3 vCPU-minutes."]}}